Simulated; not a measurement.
{"formula": "Tl2Te3", "space_group": "Cc", "property": "relaxed structure and ground state", "method": {"name": "BEEF-vdW", "program": "VASP 6.6.1", "in_general": "The crystal is relaxed with density functional theory in VASP, a plane-wave PAW code, using BEEF-vdW, a nonlocal van der Waals functional that was trained on molecules, solids and surfaces, with spin. DFT starts from a learned potential's guess (PET-MAD or PET-OMat) where that lies near the starting structure, and from the starting structure too where the guess goes far. A few collinear magnetic orders are tried wherever a moment survives, and the relaxation keeps the starting symmetry unless such an order lowers it. All this is at 0 K, for perfectly ordered crystals, without zero-point energy, spin–orbit coupling or a Hubbard U. VASP gives the energies, forces and stresses, and our own optimiser moves the atoms and the cell, with the stress corrected for the finite cutoff.", "caveats": ["Spin–orbit coupling, which is left out, may narrow or close this gap. In our tests on 202 insulators with thallium, pooled over methods from PBE and r²SCAN to hybrids and G₀W₀, it took 0.15 eV off the gap in the median, and up to 1.0."]}, "structure": {"cell": {"a": 12.355, "b": 6.972, "c": 10.627, "beta": 121.67}, "sites": [["Tl", "4a", 0, 0.0031, 0], ["Tl", "4a", 0.0722, 0.4233, 0.752], ["Te", "4a", 0.2727, 0.2366, 0.5334], ["Te", "4a", 0.2894, 0.3577, 0.1429], ["Te", "4a", 0.3242, 0.0469, 0.798]], "relaxed_in": "BEEF-vdW", "starting_structure": "a calculated one from the Materials Project", "before_relaxation": {"space_group": "Cc", "cell": {"a": 12.097, "b": 6.817, "c": 10.457, "beta": 122.33}, "sites": [["Tl", "4a", 0, 0.005, 0], ["Tl", "4a", 0.0784, 0.4161, 0.7489], ["Te", "4a", 0.2714, 0.2302, 0.5261], ["Te", "4a", 0.2907, 0.3603, 0.1401], ["Te", "4a", 0.3293, 0.0441, 0.7971]]}}, "values": {"volume_Å3_per_atom": 38.96, "density_g_per_cm3": 6.75, "formation_energy_eV_per_atom": -0.186, "band_gap_eV": 0.6, "least_direct_gap_eV": 0.73, "magnetic_order": "none"}, "notes_on_the_results": {"notes": ["Relaxed Tl₂Te₃: space group Cc, 10 atoms in the primitive cell, 38.96 Å³ per atom, 6.75 g/cm³", "Neighbours: Tl1 has 7 Te at 3.43 to 3.94 Å and 1 Tl at 3.78 Å [1 more Te at 4.34 Å]. Tl2 has 7 Te at 3.45 to 3.90 Å and 1 Tl at 3.78 Å [1 more Te at 4.15 Å]. Te1 has 2 Te at 2.86 and 3.02 Å (97° apart) and 4 Tl at 3.51 to 3.85 Å. Te2 has 2 Te at 3.02 and 3.18 Å and 6 Tl at 3.43 to 3.94 Å. Te3 has 2 Te at 2.86 and 3.18 Å and 4 Tl at 3.45 to 3.90 Å.", "DFT ends in this structure both from the starting structure and from a learned potential's guess.", "Formation energy: −0.186 eV per atom, from hcp Tl (space group P6_3/mmc) and trigonal Te (space group P3_121).", "Magnetism: no moments survive from a start with parallel spins.", "Band gap (BEEF-vdW): 0.60 eV, indirect, from a point near k = (0.18, 0.61, 0.04) to a point near k = (0, 0.4, 0). At their nearest, the two edges' k-points lie 0.23 Å⁻¹ apart. The least direct gap is 0.73 eV, at a point near k = (0.01, 0.54, 0). Spin–orbit coupling, which is left out, may narrow or close this gap. In our tests on 202 insulators with thallium, pooled over methods from PBE and r²SCAN to hybrids and G₀W₀, it took 0.15 eV off the gap in the median, and up to 1.0. Here k is in the reciprocal axes of the conventional cell."]}, "run_times": {"this_calculation": ["VASP, BEEF-vdW single point, 2 runs (10 atoms, spin-polarised, light settings): 52 s (15 k-points) and 1.7 min (12 k-points) on 16 vCPUs.", "The learned potential PET-OMat, finite-difference Hessian to precondition DFT's relaxation, 4 runs (10 atoms): 9 s each on 4 vCPUs (Intel Xeon), summing to 36 s.", "VASP, BEEF-vdW relaxation, 4 runs (10 atoms): from 3.1 min (12 k-points, 4 steps) to 8.2 min (30 k-points, 8 steps) on 16 vCPUs, summing to 24 min.", "VASP, BEEF-vdW single point with band energies (10 atoms, 60 k-points, bands at 231 k-points): 9.8 min on 16 vCPUs (AMD EPYC).", "Together these used 9.8 vCPU-hours."]}}